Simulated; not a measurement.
{"series": "H between the atoms in β-Si3N4, at each charge, as a scatterer of heat", "what_changes": "the charge", "about": "These values are gathered from the members' own records, and the series may have further members that aren't given here. A pair of members is compared in the methods that have both. The methods disagree on it if two put it in opposite orders, each by more than any stated margin, and it's otherwise too close to tell if one is within that margin. Signs are counted likewise. A percentage is null where the mean size is within the margin. Agreement between methods doesn't show that they're right.", "quantities": [{"quantity": "the thermal resistivity that 1e20 defects per cm³ add at 300 K, in m K/kW", "methods_and_checks": ["Each value is from VASP's force constants in that method, our T-matrix for one defect, and phono3py's Boltzmann equation, with our own sum over the three lowest branches. HSE06 and PBEsol take part of their force constants from r²SCAN, so the three aren't independent. Scattering by free carriers is left out, and for dopants that give them the measured added resistivity is typically four times r²SCAN's. For other impurities r²SCAN's is typically off by a factor of 1.6, either way. Both missed our pass mark of 1.5. Defects nearly always lower the conductivity, so the tally of signs says little here."], "members": [{"member": "a charge of +1", "note": "Our conductivity of pure β-Si3N4 is 1.5 to 2 times the measured one.", "r²SCAN": 0.736, "HSE06": 0.749, "PBEsol": 0.949}, {"member": "a charge of −1", "note": "Our conductivity of pure β-Si3N4 is 1.5 to 2 times the measured one.", "r²SCAN": 2.09, "HSE06": 2.14, "PBEsol": 2.68}], "agreement": {"all methods": {"on_each_member's_sign": {"agree": 2, "disagree": 0}, "on_each_pair's_order": {"agree": 1, "disagree": 0}}, "HSE06 against r²SCAN": {"on_each_member's_sign": {"agree": 2, "disagree": 0}, "on_each_pair's_order": {"agree": 1, "disagree": 0}, "mean_difference": 0.0315, "mean_absolute_difference_as_percent_of_the_mean_size": 2.2, "mean_absolute_difference_in_changes_between_members_as_percent_of_their_mean_size": 2.7}, "PBEsol against r²SCAN": {"on_each_member's_sign": {"agree": 2, "disagree": 0}, "on_each_pair's_order": {"agree": 1, "disagree": 0}, "mean_difference": 0.402, "mean_absolute_difference_as_percent_of_the_mean_size": 28.4, "mean_absolute_difference_in_changes_between_members_as_percent_of_their_mean_size": 27.8}}}, {"quantity": "the fall in the conductivity, as a mean over directions, at 300 K with 1e20 defects per cm³, in per cent", "methods_and_checks": ["Each value is from VASP's force constants in that method, our T-matrix for one defect, and phono3py's Boltzmann equation, with our own sum over the three lowest branches. HSE06 and PBEsol take part of their force constants from r²SCAN, so the three aren't independent. Scattering by free carriers is left out, and for dopants that give them the measured added resistivity is typically four times r²SCAN's. For other impurities r²SCAN's is typically off by a factor of 1.6, either way. Both missed our pass mark of 1.5. Defects nearly always lower the conductivity, so the tally of signs says little here."], "members": [{"member": "a charge of +1", "note": "Our conductivity of pure β-Si3N4 is 1.5 to 2 times the measured one.", "r²SCAN": 13.3, "HSE06": 13.4, "PBEsol": 13.5}, {"member": "a charge of −1", "note": "Our conductivity of pure β-Si3N4 is 1.5 to 2 times the measured one.", "r²SCAN": 30.3, "HSE06": 30.8, "PBEsol": 30.6}], "agreement": {"margin": 1.0, "all methods": {"on_each_member's_sign": {"agree": 2, "disagree": 0}, "on_each_pair's_order": {"agree": 1, "disagree": 0}}, "HSE06 against r²SCAN": {"on_each_member's_sign": {"agree": 2, "disagree": 0}, "on_each_pair's_order": {"agree": 1, "disagree": 0}, "mean_difference": 0.3, "mean_absolute_difference_as_percent_of_the_mean_size": 1.4, "mean_absolute_difference_in_changes_between_members_as_percent_of_their_mean_size": 2.4}, "PBEsol against r²SCAN": {"on_each_member's_sign": {"agree": 2, "disagree": 0}, "on_each_pair's_order": {"agree": 1, "disagree": 0}, "mean_difference": 0.25, "mean_absolute_difference_as_percent_of_the_mean_size": 1.1, "mean_absolute_difference_in_changes_between_members_as_percent_of_their_mean_size": 0.6}}}]}